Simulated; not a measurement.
{"formula": "Ca19Ag8N7", "space_group": "Fm-3m", "property": "relaxed structure and formation energy", "method": {"name": "r²SCAN", "program": "dft", "known_error": "On compounds other than oxides and halides in our tests, it missed measured formation enthalpies by 0.06 eV per atom and volumes by 1.6% on average. Its competing phases and elements may have used any of our builds. Put on one zero, their energies agreed within 0.13 meV per atom in nine of ten, but about one magnetic run in fifty ended in another state."}, "notes": ["A learned potential took the relaxation's first steps, and DFT finished it. No distortion of lower symmetry was looked for, except any that an order of spins or orbitals brings, so the crystal may be unstable against one.", "The hull is built from a list of measured and predicted phases of these elements, in the same method. Most of those were relaxed by a learned potential and then loosely by DFT, which in a few left the potential's cell as it was.", "In our tests the cohesive energies of 22 transition metals missed by 0.4 eV per atom on average, and a compound carries its elements' errors in proportion.", "The states at the Fermi level are averaged over about 0.1 eV.", "A label such as Ca1 counts that element's sites, in the structure's order.", "The formation energy is relative to fcc Ca, fcc Ag and N₂ molecules.", "Our list of phases has no other structure of this formula, so none was compared."], "caution": "Some of these results are doubtful; see the notes after them.", "values": {"formation_energy_eV_per_atom": -0.61, "energy_above_hull_meV_per_atom": 54, "cohesive_energy_eV_per_atom": 3.44, "band_gap_eV": 0.0, "states_at_fermi_level_per_eV_per_atom": 0.55, "unenhanced_sommerfeld_coefficient_mJ_per_K2_per_mol_of_atoms": 1.29, "density_g_per_cm3": 3.77, "volume_Å3_per_atom": 22.3, "magnetic_order": "none", "dimensions_of_bonding": 3, "is_polar": false, "nearest_neighbours_Å": {"Ca–N": 2.33, "Ag–Ag": 2.96}, "neighbours": {"Ca1": "6 N at 2.52 Å [CaN₆ octahedron]", "Ca2": "2 N at 2.33 and 2.39 Å (180° apart), 8 Ca (4 at 3.38 and 4 at 3.43 Å) and 4 Ag at 3.64 Å", "Ca3": "2 N at 2.39 Å (96° apart), 8 Ca (5 at 3.37, 2 at 3.43 and 1 at 3.49 Å) and 4 Ag at 3.44 Å", "Ag": "3 Ag at 2.96 Å and 9 Ca (6 at 3.44 and 3 at 3.64 Å) [cuboctahedron]", "N1": "6 Ca at 2.39 Å [NCa₆ octahedron]", "N2": "6 Ca (1 at 2.33, 4 at 2.39 and 1 at 2.52 Å) [NCa₆ octahedron, angles 87 to 93°]"}, "lowest_mixture_of_other_formulas": [{"formula": "Ca2N", "space_group": "R-3m", "share_of_atoms": 0.618, "formation_energy_eV_per_atom": -0.897, "structure_is_from": "the Materials Project"}, {"formula": "CaAg2", "space_group": "Imma", "share_of_atoms": 0.265, "formation_energy_eV_per_atom": -0.28, "structure_is_from": "the Materials Project"}, {"formula": "CaAg", "space_group": "Cmcm", "share_of_atoms": 0.118, "formation_energy_eV_per_atom": -0.306, "structure_is_from": "the Materials Project"}], "energy_above_that_mixture_meV_per_atom": 54}, "measured": ["Measured at an unlisted temperature: a = 14.744 Å (Reckeweg et al., Zeitschrift für anorganische und allgemeine Chemie, 2000; COD 1509981). The relaxed volume is 5.4% smaller. In the measured cell, the relaxed fractional coordinates put every atom within 0.05 Å of its measured place.", "Measured: volume 23.57 Å³/atom (diffraction)."], "structure": {"cell": {"a": 14.475}, "sites": [["Ca", "4a", 0, 0, 0], ["Ca", "24e", 0.3349, 0, 0], ["Ca", "48h", 0, 0.1648, 0.1648], ["Ag", "32f", 0.3223, 0.3223, 0.3223], ["N", "4b", 0.5, 0.5, 0.5], ["N", "24e", 0.174, 0, 0]], "relaxed_in": "r²SCAN", "before_relaxation": {"source": "a measured one from the Crystallography Open Database", "space_group": "Fm-3m", "cell": {"a": 14.744}, "sites": [["Ca", "4a", 0, 0, 0], ["Ca", "24e", 0.3339, 0, 0], ["Ca", "48h", 0, 0.1635, 0.1635], ["Ag", "32f", 0.324, 0.324, 0.324], ["N", "4b", 0.5, 0.5, 0.5], ["N", "24e", 0.1752, 0, 0]]}}, "notes_on_the_results": {"notes": ["Its volume ends 5% smaller than in the measured structure from which it began, which is beyond the usual error.", "Through its 6 N, Ca1 shares edges with 12 Ca, and corners with 6 Ca (Ca–N–Ca 180°). Through its 2 N, Ca2 shares corners with 10 Ca (Ca–N–Ca 90 to 180°). Through its 2 N, Ca3 shares an edge with 1 Ca, and corners with 8 Ca (Ca–N–Ca 90 to 174°). That count leaves out Ag.", "The relaxed crystal is itself among the listed phases, one from the Materials Project, and the Materials Project or the COD lists a sample in its space group.", "No moments survive from a start with parallel spins. The first, coarse run had moments, which died in the relaxation."]}, "run_times": {"relaxation_and_ground_state": ["The learned potential PET-MAD, first guess at the structure, which DFT may not use (34 atoms): 11 s on 4 vCPUs (AMD EPYC).", "r²SCAN single point, 2 runs (34 atoms): 23 s (4×4×4 k-mesh, light settings) and 36 s (16 k-points, spin-polarised) on 4 vCPUs (AMD EPYC).", "r²SCAN single point, 2 runs (34 atoms): 15 s (5×5×5 k-mesh) and 21 s (4×4×4 k-mesh, spin-polarised, light settings) on 16 vCPUs (AMD EPYC).", "r²SCAN relaxation (34 atoms, 4×4×4 k-mesh, spin-polarised, 5 steps): 48 s on 16 vCPUs (AMD EPYC).", "r²SCAN single point with band energies (34 atoms, 4×4×4 k-mesh, bands at 32 k-points): 24 s on 16 vCPUs (AMD EPYC).", "Together these used 33 vCPU-minutes."]}}